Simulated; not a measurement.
{"formula": "NaY(CO3)F2", "space_group": "Pnma", "property": "dielectric response", "method": {"name": "r²SCAN perturbation theory, at 0 K", "program": "dft", "known_error": "In our tests against measurements, in r²SCAN, electronic permittivities of main-group and closed-shell compounds were typically 4% too high (65 crystals), and static ones under 20 were 4% off (85, mostly measured at room temperature)."}, "notes": ["The indices and the reflectance, at normal incidence, hold well below the gap and above the vibrations, and the polarisability is by Clausius and Mossotti's relation. A single permittivity is a mean over directions, and the single index and the reflectance follow from the mean electronic permittivity. The principal indices are listed lowest first, and the birefringence is their spread.", "Tensors have x along a and y in the plane of a and b, and a Born tensor is that of the atom at its site's listed position, with a row for each direction of the field. An element's sites are numbered in the structure's order.", "The listed frequencies are harmonic, at Γ and transverse, with each degenerate set given once. Stability away from Γ wasn't calculated.", "The remaining notes are on the crystal's structure and ground state.", "The gap in r²SCAN is typically 20 to 30% too narrow, by our tests."], "values": {"static_permittivity": 7.17, "electronic_permittivity": 2.45, "ionic_permittivity": 4.72, "refractive_index": 1.56, "principal_refractive_indices": [1.475, 1.56, 1.652], "birefringence": 0.177, "reflectance_below_the_gap": 0.048, "electronic_polarisability_Å3_per_formula_unit": 7.8, "static_permittivity_tensor": [[7.88, 0, 0], [0, 7.97, 0], [0, 0, 5.66]], "electronic_permittivity_tensor": [[2.73, 0, 0], [0, 2.18, 0], [0, 0, 2.43]], "born_charges_e": [{"site": "Na", "mean": 1.13, "tensor": [[1.05, 0, 0.06], [0, 1.05, 0], [0.01, 0, 1.29]]}, {"site": "Y", "mean": 3.72, "tensor": [[4.25, 0, -0.06], [0, 3.64, 0], [-0.11, 0, 3.28]]}, {"site": "C", "mean": 2.21, "tensor": [[3.56, 0, -0.03], [0, 0.39, 0], [-0.18, 0, 2.68]]}, {"site": "O1", "mean": -1.65, "tensor": [[-3.4, 0, -0.07], [0, -0.62, 0], [-0.17, 0, -0.94]]}, {"site": "O2", "mean": -1.47, "tensor": [[-2.03, 0, -0.42], [0, -0.64, 0], [-0.37, 0, -1.73]]}, {"site": "O3", "mean": -1.52, "tensor": [[-1.64, 0, 0.22], [0, -0.57, 0], [0.12, 0, -2.33]]}, {"site": "F", "mean": -1.21, "tensor": [[-0.9, 0, -0.03], [-0.01, -1.63, 0.13], [-0.06, 0.19, -1.12]]}], "infrared_active_frequencies_cm-1": [90, 106, 109, 134, 139, 143, 164, 180, 203, 216, 232, 241, 248, 251, 260, 262, 265, 283, 290, 296, 300, 323, 331, 431, 450, 681, 692, 769, 777, 823, 1119, 1119, 1431, 1459, 1546, 1561], "permittivity_that_each_adds": [0.0, 0.11, 0.68, 0.54, 0.02, 0.02, 0.03, 0.0, 0.03, 0.0, 0.6, 0.03, 0.0, 0.13, 0.26, 0.47, 0.0, 0.16, 0.27, 0.51, 0.02, 0.01, 0.59, 0.0, 0.0, 0.0, 0.0, 0.0, 0.0, 0.01, 0.0, 0.0, 0.08, 0.01, 0.12, 0.0], "other_optical_frequencies_cm-1": [44, 66, 69, 84, 87, 89, 102, 108, 114, 122, 128, 128, 135, 139, 148, 164, 167, 172, 184, 198, 200, 210, 211, 221, 225, 231, 231, 250, 262, 264, 266, 268, 289, 291, 297, 300, 307, 310, 325, 329, 356, 361, 424, 426, 680, 692, 769, 780, 824, 838, 838, 1121, 1121, 1430, 1442, 1514, 1532], "highest_polar_longitudinal_frequency_cm-1": 1653}, "measured": ["Measured: refractive index 1.457 (at 589 nm, least principal value)."], "structure": {"cell": {"a": 6.309, "b": 6.955, "c": 9.157}, "sites": [["Na", "4c", 0.1699, 0.25, 0.2178], ["Y", "4c", 0.0113, 0.25, 0.5773], ["C", "4c", 0.4579, 0.25, 0.5585], ["O", "4c", 0.1571, 0.25, 0.9567], ["O", "4c", 0.3346, 0.25, 0.447], ["O", "4c", 0.3672, 0.25, 0.6858], ["F", "8d", 0.0437, 0.5605, 0.6307]], "relaxed_in": "r²SCAN", "starting_structure": "a measured one from the Crystallography Open Database"}, "ground_state": {"method": "r²SCAN", "program": "dft", "energy_above_hull_meV_per_atom": 0, "magnetic_order": "none"}, "notes_on_the_results": {"notes": ["Of the 4.72 that the ions add to the mean permittivity, 0.68 comes from the vibration at 109 cm⁻¹ (kinetic energy 50% O, 30% Na and 17% F), 0.60 from that at 232 cm⁻¹ (60% F, 19% Na and 13% Y) and 0.59 from that at 331 cm⁻¹ (78% F and 21% Y). The lowest vibration that adds 0.1 or more is at 106 cm⁻¹ (64% O, 17% Y and 10% Na), and adds 0.11. The polar vibrations' mean frequency, weighted by what each adds and taken over inverse squares, is 182 cm⁻¹.", "The lowest optical vibration's kinetic energy is 68% O, 17% F and 12% Na, and the highest one's 73% C and 27% O.", "The structure's symmetry forbids piezoelectricity."]}, "run_times": {"this_property": ["r²SCAN DFPT Γ-point phonons, permittivity and Born charges with their ground state (32 atoms, 24 k-points, further k-points of its own for the field's response): 96 s on 16 vCPUs (Intel Xeon)."]}}